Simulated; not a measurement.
{"formula": "BaReN3", "space_group": "C2/c", "property": "spin–orbit splittings at the band edges", "method": {"name": "r²SCAN with spin–orbit coupling", "program": "dft", "known_error": "In our tests on 11 semiconductors with no atom heavier than tellurium, r²SCAN's split-off energies were typically 5% under the measured ones (in Carrier and Wei, arXiv:cond-mat/0403409), while its gaps are usually too narrow, and its spin splittings have had only one test against measurement (Sakano et al., arXiv:1205.3005)."}, "notes": ["The bands, and so the gap, were made self-consistent with spin–orbit coupling, with no atom moved.", "The crystal has an inversion, which with time reversal keeps every level twofold, so no band's spins are split.", "Coordinates of k are in the reciprocal axes of the conventional cell.", "The remaining notes are on the crystal's structure and ground state.", "The gap in r²SCAN is typically 20 to 30% too narrow, by our tests."], "structure": {"cell": {"a": 11.133, "b": 11.326, "c": 6.121, "beta": 102.34}, "sites": [["Ba", "4e", 0, 0.0996, 0.25], ["Ba", "4e", 0, 0.6732, 0.25], ["Re", "8f", 0.2127, 0.4172, 0.261], ["N", "8f", 0.128, 0.1071, 0.6798], ["N", "8f", 0.1381, 0.2849, 0.1819], ["N", "8f", 0.1615, 0.4805, 0.5149]], "relaxed_in": "r²SCAN", "starting_structure": "a calculated one from the Materials Project"}, "values": {"r²SCAN_gap_without_the_coupling_eV": 2.09, "r²SCAN_gap_with_the_coupling_eV": 2.05, "valence_top_at": "zone-boundary point k = (0, 1, 0)", "conduction_bottom_at": "Γ", "valence_spin_splitting_meV": 0, "valence_spin_splitting_coefficient_α_eV_Å": 0, "conduction_spin_splitting_meV": 0, "conduction_spin_splitting_coefficient_α_eV_Å": 0}, "ground_state": {"method": "r²SCAN", "program": "dft", "energy_above_hull_meV_per_atom": 20, "magnetic_order": "none"}, "notes_on_the_results": {"notes": ["Without the coupling, neither edge is a threefold level that lies clear of the other bands, so no split-off energy is given.", "The remaining notes are on the crystal's structure and ground state.", "The crystal lies 20 meV per atom above another structure of this formula, one from our own calculations in space group Pbcm."]}, "run_times": {"this_property": ["r²SCAN+SOC single point with band energies (20 atoms, 24 k-points, with a search for the band edges over many further k-points): 28 s on 16 vCPUs (Intel Xeon)."]}}